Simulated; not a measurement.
{"formula": "ScNb2Al", "space_group": "P4/mmm", "property": "optical response and colour of a metal", "method": {"name": "r²SCAN", "program": "dft", "known_error": "In our tests on 21 metals, its reflectance near 633 nm missed the measured one by 4 percentage points in the median, but by 19 to 28 in copper, TiN and AuAl₂, and in an earlier test by 38 in VN."}, "notes": ["The spectrum is that of independent particles, without local fields or spin–orbit coupling. The free electrons' damping isn't calculated, but taken as 0.1 eV. The transitions between bands are smeared by 0.1 eV, and their lifetimes, which would smooth peaks and dips, are left out.", "A reflectance is a flat surface's at normal incidence, and the colour is that of its mirror reflection in daylight. They and ε are means over polarisations. The film is free-standing and has that mean ε, and the sunlight is AM1.5G. The sphere is far smaller than the wavelength, and a value for a range is a mean over photon energy.", "The lowest plasmon is taken as the first energy at which ε₁ rises through zero with an ε₂ under 2, or under 5 if that zero is sharp. The strongest peak of energy loss can lie far higher. Over 8 eV ε₁ often grazes zero, so the plasmon can be many eV wide, and another zero could have counted. Its energy hasn't been tested against measurement."], "values": {"unscreened_plasma_energy_of_free_electrons_eV": 3.58, "least_unscreened_plasma_energy_over_polarisations_eV": 3.51, "polarisation_of_plasmon_and_onset": "none, as they are those of the mean ε", "lowest_plasmon_eV": 17.02, "interband_onset_eV": null, "reflectance_percent": {"450 nm": 57, "550 nm": 55, "633 nm": 59, "650 nm": 59}, "permittivity_at_633_nm": {"ε1": -3.2, "ε2": 24}, "interband_ε2": {"0.5 eV": 101, "0.75 eV": 73, "1 eV": 46, "1.25 eV": 38, "1.5 eV": 29, "2 eV": 23, "3 eV": 18, "5 eV": 6.6}, "plasmonic_quality_−ε1/ε2_at_633_nm": 0.13, "colour_CIELAB": {"L*": 80, "a*": 2, "b*": 0, "C*": 2}, "sunlight_absorbed_by_an_opaque_piece_percent": 37, "daylight_through_a_10_nm_film_percent": 20, "width_of_hyperbolic_range_eV": 0.0, "absorption_of_a_small_sphere_in_water_um2_per_um3": {"400 to 700 nm": 13, "700 to 1350 nm": 4.3}, "mean_interband_ε2_from_800_to_2500_nm": 54}, "structure": {"cell": {"a": 4.009, "c": 4.579}, "sites": [["Sc", "1a", 0, 0, 0], ["Nb", "2e", 0, 0.5, 0.5], ["Al", "1c", 0.5, 0.5, 0]], "relaxed_in": "r²SCAN", "starting_structure": "a calculated one from the Alexandria database"}, "ground_state": {"method": "r²SCAN", "program": "dft", "energy_above_hull_meV_per_atom": 112, "magnetic_order": "none"}, "notes_on_the_results": {"notes": ["The free electrons' plasma energy is 3.58 eV (3.5 across c and 3.7 along c). With the transitions between bands, the lowest plasmon lies at 17.02 eV, where the mean ε₁ rises through zero and ε₂, with the free electrons' part, is 0.47.", "Up to 8 eV, the mean ε₂ of the transitions between bands has a local peak of 6.7 at 7.7 eV. It is already over 1 at 0.3 eV, the lowest energy that is looked at, so no onset is given. A clear window, in which it stays under 1 just above the plasmon, is looked for only where the plasmon lies under 5 eV.", "At 633 nm, by axis, ε is −5.7 + 25i across c and 1.9 + 23i along c. Depending on the polarisation, it reflects 62% across c and 55% along c, a contrast of 7 points.", "The absorption of a small sphere of it in water has no strong, clear peak between 0.5 and 5 eV, but rises to 82 μm² per μm³ by 5 eV. The sphere's plasmon needs ε₁ near −3.5 and a small ε₂.", "From 1.74 eV to 2.67 eV, ε₁ is negative for one polarisation and positive for another, and that is the widest of several such stretches. But to count as hyperbolic it has to be larger in size than ε₂ in both, and no such range is 0.05 eV wide. Within that stretch it comes nearest at 2.48 eV, where ε is −4.4 + 22i across c and 4.2 + 21i along c."]}, "run_times": {"this_property": ["r²SCAN single point with independent-particle optics (4 atoms, 768 k-points, 384-point k-mesh for the optics, 59 bands, k·p interpolation between the k-points): 28 s on 4 vCPUs (AMD EPYC)."]}}